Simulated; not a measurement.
{"formula": "Ba6Tc2ON6", "space_group": "R-3", "property": "electric field gradients and quadrupole couplings", "method": {"name": "r²SCAN", "program": "dft", "known_error": "In our tests on 74 crystals, none a known magnet or with a U, 83 quadrupole couplings lay typically 10% from the measured ones, but small ones can be far off, and in four salts with nearly degenerate d orbitals Fe's Mössbauer splittings were mostly 1.6 to 3 times too large."}, "notes": ["The gradients are for atoms at rest. Vzz is the tensor's principal value of largest size. A coupling is the size of eQVzz/h, for the isotope's tabulated quadrupole moment Q (Stone, IAEA, INDC(NDS)-0833, 2021).", "The remaining notes are on the crystal's structure and ground state.", "r²SCAN can give a metal moments that are too large, or that the real one lacks, and can choose the wrong order."], "caution": "Some of these results are doubtful; see the notes after them.", "structure": {"cell": {"a": 8.12, "c": 17.305}, "sites": [["Ba", "18f", 0.0162, 0.4296, 0.7489], ["Tc", "6c", 0, 0, 0.2509], ["O", "3a", 0, 0, 0], ["N", "18f", 0.0052, 0.2246, 0.2481]], "relaxed_in": "r²SCAN", "starting_structure": "a guess, made by putting other elements into another crystal's structure, and relaxing or resizing it with learned potentials"}, "values": {"sites": {"Ba": {"Vzz_1e21_V_per_m2": 7.55, "asymmetry": 0.9, "isotope": "137Ba", "quadrupole_coupling_size_MHz": 43.1, "highest_NQR_line_MHz": 24.3}, "Tc": {"Vzz_1e21_V_per_m2": 23.9, "asymmetry": 0.12, "isotope": "99Tc", "quadrupole_coupling_size_MHz": 74.6, "highest_NQR_line_MHz": 12.4}, "O": {"Vzz_1e21_V_per_m2": 0.2, "asymmetry": 0.77, "isotope": "17O", "quadrupole_coupling_size_MHz": 0.127, "highest_NQR_line_MHz": 0.035}, "N": {"Vzz_1e21_V_per_m2": 5.72, "asymmetry": 0.2, "Vzz_axis": "at 88° to its shortest bond (to Tc)", "isotope": "14N", "quadrupole_coupling_size_MHz": 2.83, "highest_NQR_line_MHz": 2.26}}}, "ground_state": {"method": "r²SCAN", "program": "dft", "energy_above_hull_meV_per_atom": 3, "magnetic_order": "ferromagnetic"}, "notes_on_the_results": {"notes": ["By Löwdin's projections, N's p orbital along the axis of Vzz holds 1.21 electrons, and the two across it 1.42 each on average. These counts move charge from anions to cations, so they compare only between sites with like neighbours, and to about 0.03 electron. In our tests such counts followed large changes of a gradient, but not always those of about 10%.", "At Ba, Tc and O, a coarser mesh of k-points may change the gradient by up to a quarter, or by 0.04 × 10²¹ V/m² where it is small.", "The gradients are those of the magnetic state, whose order, uneven filling of the orbitals or slight distortion can give a site a gradient or an asymmetry that the structure's symmetry forbids. Where it makes a site's atoms differ, the largest is given. Vzz runs from +4.50 to +5.72 at N and from −7.33 to +7.55 at Ba. An NQR line leaves out the hyperfine field of that order, which would split it.", "Where the asymmetry is near 1, Vzz's sign and axis say little.", "The remaining notes are on the crystal's structure and ground state.", "A distortion to a lower symmetry strains the crystal by up to 0.3% and shifts atoms by up to 0.02 Å, which is averaged out in the structure that is given.", "The ground state's Fermi level lies about 0.9 eV above a gap of about 0.8 eV, with 2 electrons between them for every 15 atoms."]}, "run_times": {"this_property": ["r²SCAN single point with electric field gradients, 2 runs (15 atoms, spin-polarised): 78 s (252 k-points) and 4.0 min (576 k-points) on 16 vCPUs (Intel Xeon).", "r²SCAN single point (15 atoms, 252 k-points, spin-polarised): 88 s on 16 vCPUs (Intel Xeon).", "Together these used 1.8 vCPU-hours."]}}